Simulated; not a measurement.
{"formula": "MgGa6Sn", "space_group": "P4/mmm", "property": "orbital make-up of the electronic states", "method": {"name": "r²SCAN, with Löwdin's projections of the states", "program": "our DFT code", "known_error": "In our tests on 61 crystals, our DFT code and VASP agreed within 0.05 eV on a centre and 1 point on a share nine times in ten, but another choice of orbitals often changes a share by 10 to 60% of itself, and typically moves a centre by 0.1 eV, or by 0.3 for an early metal's d and 0.7 for a metal's p."}, "notes": ["Our DFT code projects the states on free atoms' orbitals, made orthogonal by Löwdin's method, and our own script averages over energy, so counts and shares are approximate.", "A shell's centre is the mean energy of the middle 80% of its filled states, over all its element's atoms, and its marks are the means around their 10% and 90% points. Its count includes its share of the bonds, so a formally empty shell has one too.", "Energies are from the Fermi level, and states are counted down to −17 eV. A shell may have gaps between its marks, so its centre is a mean and needn't be a level. Weight in a distant band can pull a mark far out, and the centre too.", "Densities of states are of both spins, and are converged to about 5%, except beside narrow peaks and in dips. Those at the Fermi level are averaged over about 0.1 eV, so beside a steep edge they take in its tail.", "The rest of the states lies in shells that aren't named, such as most elements' outer s, or in no orbital, as between the atoms. Most metals' empty p shells aren't projected on, so their neighbours' counts and shares take in part of that weight.", "These states are calculated without spin–orbit coupling, which would split Sn 5p.", "The remaining notes are on the crystal's structure and ground state.", "r²SCAN puts grey tin, the reference for Sn, about 0.1 eV per atom too far below white tin, the metal (against the real difference in Mehl et al., arXiv:2010.07168). So a metal's formation energy can be about 0.1 eV too high for each Sn atom, as our fit to measured intermetallics also finds, with a wide scatter. That changes its energy above the hull only where elemental Sn is a competing phase."], "values": {"filled_shells": {"Ga 4s": {"electrons_per_atom": 1.3, "centre_eV": -5.38, "lower_mark_eV": -9.7, "upper_mark_eV": -1.2}, "Ga 4p": {"electrons_per_atom": 2.0, "centre_eV": -4.02, "lower_mark_eV": -9.0, "upper_mark_eV": -0.7}, "Sn 5s": {"electrons_per_atom": 1.5, "centre_eV": -6.47, "lower_mark_eV": -10.5, "upper_mark_eV": -1.5}, "Sn 5p": {"electrons_per_atom": 2.2, "centre_eV": -4.0, "lower_mark_eV": -8.7, "upper_mark_eV": -0.8}}, "states_at_the_fermi_level_per_eV_per_atom": 0.37, "mean_states_per_eV_per_atom_in_ranges_from_the_fermi_level": {"−1.5 to 0 eV": 0.37, "−0.3 to 0 eV": 0.35, "0 to 0.3 eV": 0.37, "0 to 1.5 eV": 0.4}, "shares_at_the_fermi_level_percent": {"Ga 4p": 58, "Ga 4s": 22, "Sn 5p": 10, "Sn 5s": 3, "the rest": 6}, "states_at_the_fermi_level_per_eV_per_atom_of_its_element": {"Ga 4s": 0.11, "Ga 4p": 0.28, "Sn 5s": 0.093, "Sn 5p": 0.31}}, "structure": {"cell": {"a": 4.111, "c": 9.098}, "sites": [["Mg", "1a", 0, 0, 0], ["Ga", "1c", 0.5, 0.5, 0], ["Ga", "1d", 0.5, 0.5, 0.5], ["Ga", "4i", 0, 0.5, 0.2332], ["Sn", "1b", 0, 0, 0.5]], "relaxed_in": "r²SCAN", "starting_structure": "a calculated one from the Alexandria database"}, "ground_state": {"method": "r²SCAN", "program": "our DFT code", "energy_above_hull_meV_per_atom": 154, "magnetic_order": "none"}, "notes_on_the_results": {"notes": ["Within 1.5 eV of the Fermi level the density of states, per eV and atom and averaged over about 0.1 eV, is highest (0.45) at +1.20 eV. Within 1.5 eV of the Fermi level it is lowest (0.35) at −0.15 eV."]}, "run_times": {"this_property": ["Our DFT code, r²SCAN single point with density of states (8 atoms, 324 k-points, 2,048-point k-mesh for the density of states): 13 s on 16 vCPUs (AMD EPYC)."]}}